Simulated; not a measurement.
{"material": "amorphous B₆₄N₂₉H₇ at 3.092 g/cm³", "nominal_atomic_percent": {"B": 64.0, "H": 7.0, "N": 29.0}, "how_its_cells_were_made": "Learned potentials (NEPs) cooled 6 melts of about 107 atoms (starting temperature 4000 K) at 8.8 to 140 K/ps, at the stated density. Of several coolings of each, the amorphous one of lowest energy was annealed by the learned potential PET-MAD. The amorphous ones were 6 from NEP89. VASP, in r²SCAN+rVV10 without spin, then relaxed each glass's atoms at 0 K. Springs hindered gas molecules from forming while it was hot. The density is an input. So fast a quench leaves far more dangling bonds than a real film has, and the composition may really crystallise or unmix.", "cell": "Number 2 of 6. One cell's values scatter about the glass's.", "atoms_in_the_cell": {"B": 69, "H": 8, "N": 31}, "structure": {"method": "A learned potential's quench, last relaxed in r²SCAN+rVV10 by our DFT code.", "cubic_cell_side_angstrom": 8.609, "positions_angstrom": {"B": [[8.48, 5.08, 5.86], [4.74, 3.83, 1.94], [4.27, 7.53, 4.89], [1.15, 2.25, 3.91], [5.25, 0.22, 5.67], [4.62, 6.44, 0.11], [3.13, 6.63, 4.22], [5.25, 2.02, 3.85], [7.47, 8.19, 6.62], [3.25, 0.95, 4.49], [0.14, 7.24, 1.02], [3.31, 3.41, 4.0], [6.61, 2.01, 2.31], [0.87, 4.73, 8.4], [1.12, 7.67, 6.32], [7.27, 1.25, 4.85], [6.38, 3.99, 6.18], [7.73, 0.94, 0.6], [1.9, 3.77, 6.05], [6.29, 6.38, 5.61], [1.11, 4.64, 3.69], [4.78, 6.57, 1.8], [0.77, 8.13, 2.65], [5.16, 4.12, 7.61], [1.67, 2.36, 8.03], [1.83, 5.87, 0.94], [7.85, 5.1, 1.8], [3.55, 6.34, 5.82], [3.48, 5.51, 3.24], [6.27, 1.65, 7.3], [3.28, 7.05, 1.02], [3.29, 8.16, 3.69], [7.65, 5.86, 3.68], [4.23, 4.9, 6.03], [5.41, 7.68, 7.71], [5.54, 4.64, 3.74], [2.5, 7.03, 6.91], [0.34, 1.73, 7.24], [3.02, 0.15, 1.0], [5.67, 7.91, 2.12], [1.45, 0.64, 1.2], [6.12, 7.04, 0.83], [4.0, 8.18, 2.27], [5.44, 0.77, 2.55], [0.94, 8.05, 4.73], [6.5, 7.96, 3.6], [1.41, 0.63, 5.95], [1.11, 6.64, 2.25], [3.34, 3.66, 8.27], [6.23, 0.28, 0.83], [8.22, 7.46, 5.38], [3.93, 0.97, 8.3], [8.06, 8.53, 3.99], [0.32, 0.01, 7.43], [0.93, 2.23, 5.69], [2.52, 4.53, 1.71], [1.91, 6.35, 5.37], [7.61, 3.51, 3.99], [0.32, 1.13, 4.65], [2.8, 6.15, 8.23], [7.19, 3.44, 0.1], [1.88, 7.38, 3.6], [0.24, 0.98, 2.86], [7.27, 5.84, 7.89], [4.11, 2.47, 6.21], [4.1, 7.79, 6.57], [0.31, 2.91, 1.71], [4.06, 5.17, 7.77], [3.36, 7.92, 8.12]], "H": [[3.76, 1.26, 0.94], [7.03, 6.84, 3.09], [0.55, 6.37, 7.3], [2.62, 0.78, 5.76], [5.44, 2.46, 0.71], [2.39, 2.51, 1.34], [8.18, 3.03, 6.01], [2.83, 1.8, 2.75]], "N": [[6.74, 2.28, 3.93], [5.46, 2.88, 6.77], [6.59, 0.77, 6.11], [1.49, 2.16, 1.01], [4.69, 3.34, 3.43], [5.7, 7.54, 4.75], [3.31, 2.12, 7.58], [4.51, 1.44, 5.09], [0.02, 5.49, 7.36], [3.48, 3.68, 1.14], [0.35, 8.56, 0.35], [6.94, 4.64, 3.21], [7.46, 6.33, 0.82], [2.62, 2.08, 3.71], [0.42, 3.36, 3.31], [8.0, 1.73, 1.9], [4.75, 5.32, 2.58], [2.5, 4.45, 3.19], [6.58, 6.95, 7.05], [7.7, 3.82, 5.53], [0.25, 5.63, 2.87], [7.54, 2.07, 8.06], [5.42, 0.7, 8.22], [6.0, 3.09, 1.29], [1.23, 4.97, 5.25], [8.38, 4.04, 0.86], [3.36, 3.65, 5.54], [7.7, 6.14, 5.11], [1.83, 3.82, 7.68], [6.6, 4.49, 7.74], [5.58, 4.99, 5.31]]}}, "density": {"method": "It's an input.", "g_per_cm3": 3.09}, "pressure": {"method": "The static pressure at that density, in r²SCAN+rVV10 by our DFT code.", "known_error": "It was within 1.5 GPa of VASP's in 19 films. It depends on the quench, and isn't a prediction of a deposited film's stress.", "caution": "Some of these results are doubtful; see the notes after them.", "gpa": 27.3, "notes_on_the_results": {"caution": ["At this density the quenched network is strongly compressed, so the values below aren't those of a film that is free of stress."]}}, "thermal_conductivity": {"method": "Calculated by the harmonic theory of Allen and Feldman, in r²SCAN+rVV10 without spin, by our plane-wave PAW DFT code. That relaxed the cell's atoms again at its volume, to 0.003 eV/Å, and found its force constants by perturbation theory, at 500 eV and the k-point (¼, ¼, ¼). They were interpolated to 4×4×4 wavevectors, with the long-ranged forces of the Born charges. A mode's diffusivity sums its couplings to the others by the heat flux, and we gave that sum's delta function a Gaussian's standard deviation of 2.5 meV, which is four spacings of the lower half of the modes. The modes have Bose–Einstein statistics, and the structure is frozen at every temperature. Anharmonicity, the long free paths of sound waves, any electrons' heat and a film's interfaces are left out.", "known_error": "It failed its check, and can read far too low. For 17 films of silicon nitride, silicon and carbon at room temperature, it gave a median 0.7 of the measured value, and 0.4 to 1.0 for eight in ten. It told them apart no better than one constant does. Hydrogenated silicon came out at a third of the measured value, and a bulk diamond-like carbon at under a tenth. Three carbon films read 0.8 to 1.5 at room temperature, and 0.4 to 0.9 at 100 K.", "cautions": ["Some of these results are doubtful; see the notes after them."], "at_300_k_w_per_m_k": 2.17, "along_x_y_and_z_at_300_k_w_per_m_k": [2.27, 2.18, 2.06], "by_temperature_w_per_m_k": {"100 K": 0.475, "150 K": 0.937, "200 K": 1.4, "250 K": 1.82, "300 K": 2.17, "400 K": 2.68, "500 K": 3.01, "600 K": 3.23}, "notes_on_the_results": {"cautions": ["In this cell, halving or doubling the Gaussian changes the value at 300 K by 13%.", "In this cell, halving or doubling the Gaussian changes the value at 100 K by 40%."]}}, "dielectric_response": {"method": "Perturbation theory in r²SCAN+rVV10 by our DFT code, on a shifted 2×2×2 mesh, with the ions' part from the harmonic modes at Γ. One soft mode can dominate that part in a cell.", "known_error": "These weren't checked against measurements, and defect levels in a quenched cell's gap can inflate them. In 16 cells the electronic constant was a median 7% above that of a method in VASP, and the static one 11%.", "electronic_dielectric_constant": 9.56, "static_dielectric_constant": 14.6, "mean_born_charges_e": {"B": 0.99, "H": 0.21, "N": -2.25}}, "run_times": ["r²SCAN+rVV10 relaxation, perturbation theory with a field and Allen–Feldman sums in our DFT code (108 atoms): 371 s on 16 vCPUs (AMD EPYC)."]}